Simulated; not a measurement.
{"formula": "La8FeAg2", "space_group": "C2/m", "property": "magnetic ground state among collinear orders", "method": {"name": "r²SCAN", "program": "dft", "known_error": "On metals of V to Ni other than oxides and halides in our tests, it told rightly whether a magnet has a net moment or is an antiferromagnet in 82 of 96, made strong magnets' net moments 14% too large on average, and gave moments to 13 of 22 that have no magnetic order. Its competing phases and elements may have used any of our builds. Put on one zero, their energies agreed within 0.13 meV per atom in nine of ten, but about one magnetic run in fifty ended in another state."}, "notes": ["The moments are spins alone, and a site's is that within a sphere whose radius is about 0.4 of its atom's shortest bond.", "A label such as La1 counts that element's sites, in the structure's order.", "Moments that are too large can reverse the polarisation's sign, as they do in iron.", "r²SCAN puts the magnetic metals Cr, Fe and Co too low in energy beside many of their compounds, so one that has been made can seem unstable, most of all where that element is among its competing phases.", "In our tests r²SCAN made most magnetic metals' net moments too large, a few by over half. A weak moment can be several times too large, and even a large one may not be real."], "caution": "Some of these results are doubtful; see the notes after them.", "values": {"magnetic_order": "ferromagnetic", "kind_of_order_is_decided_in_this_method": true, "net_moment_μB_per_formula_unit": 2.66, "magnetisation_T": 0.086, "site_moments_μB": {"La1": 0.2, "La4": -0.04, "Fe": 1.47}, "spin_polarisation_at_fermi_level_percent": -10, "list_of_orders": [{"order": "parallel spins", "energy_meV_per_magnetic_atom": 0}, {"order": "spins opposed in none of the Fe–Fe pairs at 3.99 Å, none at 9.54 Å and half at 9.75 Å", "energy_meV_per_magnetic_atom": 34}, {"order": "spins opposed in none of the Fe–Fe pairs at 3.99 Å, none at 9.54 Å and all at 9.75 Å", "energy_meV_per_magnetic_atom": 47}, {"order": "spins opposed in none of the Fe–Fe pairs at 3.99 Å, all at 9.54 Å and none at 9.75 Å", "energy_meV_per_magnetic_atom": 48}, {"order": "spins opposed in all of the Fe–Fe pairs at 3.99 Å, none at 9.54 Å and half at 9.75 Å", "energy_meV_per_magnetic_atom": 77}]}, "structure": {"cell": {"a": 19.09, "b": 3.994, "c": 9.542, "beta": 95.54}, "sites": [["La", "4i", 0.0913, 0, 0.5226], ["La", "4i", 0.1459, 0, 0.0009], ["La", "4i", 0.285, 0, 0.658], ["La", "4i", 0.49, 0, 0.7906], ["Fe", "2a", 0, 0, 0], ["Ag", "4i", 0.3291, 0, 0.2536]], "relaxed_in": "r²SCAN", "starting_structure": "a calculated one from the Alexandria database"}, "ground_state": {"method": "r²SCAN", "program": "dft", "energy_above_hull_meV_per_atom": 113}, "notes_on_the_results": {"notes": ["By their coarse meshes of k-points, the list's energies can be several meV off.", "The polarisation is averaged over about 0.1 eV, and is negative since it favours the minority spin.", "This is the lowest state found from 12 collinear starts. The list's distances and energies, per Fe, are from rougher runs with fewer k-points, on the structure relaxed from parallel spins. With the two compared states relaxed and with the full k-points, the best other state of short period (spins opposed in none of the pairs at 3.99 Å, all at 9.54 Å and none at 9.75 Å) lies 14.4 meV per Fe higher. An order that turns over less often, as with two layers up and two down, or unevenly, as with one spin in four, lies closer to parallel spins, at +10.6 meV per Fe with the full k-points, but isn't counted as the best other state. The list leaves out further states, from +92 up.", "The best other state, which lay at +48 meV per Fe in the rougher runs, has relaxed into a structure that differs from the ground state's by a strain of up to 5.3% and shifts of up to 0.12 Å. A start with parallel spins that is relaxed from there reaches no clearly lower form."]}}